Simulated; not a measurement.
{"formula": "CaPd2P2", "space_group": "I4/mmm", "property": "dilute substitutional solute", "of": {"solute": "Sn"}, "method": {"name": "r²SCAN supercell, relaxed in a fixed cell and corrected for its strain", "program": "dft", "known_error": "In pure non-magnetic metals, plain r²SCAN missed 22 measured heats of solution by 0.13 eV on average and up to 0.5, 32 changes of volume by 0.6 Å³ and up to 3.8, with transition metals' the worst, and 18 bindings with a vacancy by 0.07 eV and up to 0.2, and all three heats at saturation were 0.3 to 0.7 eV too high; no compound was checked."}, "notes": ["One atom of Sn took the place of one of P or Ca or Pd in a supercell of 50 atoms that repeats every 9.3 Å, and the atoms were relaxed in the fixed cell. Each of three unlike sites was calculated."], "caution": "The crystal's structure or ground state is in some doubt; see the notes after the results.", "structure": {"cell": {"a": 4.143, "c": 9.705}, "sites": [["Ca", "2a", 0, 0, 0], ["Pd", "4d", 0, 0.5, 0.25], ["P", "4e", 0, 0, 0.3884]], "relaxed_in": "r²SCAN", "starting_structure": "a calculated one from the Materials Project"}, "values": {"replaces": "P", "heat_of_solution_from_its_element_eV": 0.57, "chemical_potential_of_the_replaced_atom_for_that_heat_from_its_element_eV": -0.46, "heat_of_solution_at_saturation_eV": 0.94, "change_of_volume_Å3_per_solute_atom": 15.2}, "ground_state": {"method": "r²SCAN", "program": "dft", "energy_above_hull_meV_per_atom": 0, "magnetic_order": "none"}, "notes_on_the_results": {"notes": ["Its heat of solution on P is 0.57 eV, counted from grey Sn (space group Fd-3m). That is for the growth of the host that favours the solute most, with a chemical potential, counted from the element at 0 K, of −0.46 eV for P, in equilibrium with solid Ca₂Pd₄P₃ (structure by analogy). The heat would be 1.25 eV on Ca and 2.08 eV on Pd, in the growth that favours each. So those differences needn't be site preferences. The Sn prefers the site of P to that of Ca by 0.68 eV where the host is grown poorest in P or Ca, and the site of P to that of Ca by 0.75 eV where it is poorest in Pd. At saturation the heat on P is 0.94 eV, with chemical potentials, counted from the elements at 0 K, of −0.30 eV for Sn and −0.39 eV for P, in equilibrium with solid Ca₂Pd₃P₃ (structure by analogy) and solid PdSn from the Materials Project. That heat depends on how stable solid Ca₂Pd₃P₃ really is, for which only a predicted structure was used. The higher the heat at saturation, the less dissolves. r²SCAN puts grey tin about 0.1 eV too low beside the metal, which raises a heat that is counted from it.", "With the Sn on P, relaxing moves the nearest atoms: 1 P by 0.12 Å outwards; 4 Pd by 0.26 Å outwards on average. The Sn ends 0.18 Å off the site, and as nearest neighbours has 1 P at 2.47 Å and 4 Pd at 2.63 Å. By the cell's stress and the host's bulk modulus, each atom of Sn would swell the crystal by 15.2 Å³, or 91% of a mean atom's volume. For the fixed cell's strain, 0.07 eV has been taken off its energy there. For a large misfit, larger cells changed the heats by up to 0.2 eV in our three tests, and may change them by more. This state has no moments, and no run started with one on the solute.", "On Ca the Sn would change the volume by +3.4 Å³, and has 8 Pd at 3.16 Å and 10 P at 3.17 to 3.78 Å. On Pd it would change the volume by +14.8 Å³, and has 4 P at 2.65 Å and 4 Pd at 2.90 Å.", "No site between the atoms was calculated. Each cell was relaxed again after the Sn had been pushed 0.3 Å off its place, so that no symmetry could hold it. That gained no more than 0.02 eV. A lower form may still have been missed. Zero-point motion and the entropy of vibrations are left out.", "The remaining notes are on the crystal's structure and ground state.", "Learned potentials relaxed some other structures of this formula and put them higher, and DFT didn't calculate them, so one may still be lower."]}, "run_times": {"this_property": ["Choice of a supercell: 3 s on 16 vCPUs (AMD EPYC).", "r²SCAN single point, 9 runs: from 20 s (5 atoms, 2,000 k-points) to 4.3 min (50 atoms, 200 k-points) on 16 vCPUs (AMD EPYC), summing to 16 min.", "r²SCAN relaxation in a fixed cell, 9 runs (50 atoms, 3×3×3 k-mesh): from 27 s (4 steps) to 76 s (6 steps) on 16 vCPUs (AMD EPYC), summing to 8.7 min.", "Together these used 6.6 vCPU-hours.", "Its runs, timed or not, include those on the perfect crystal, but not any shared ones behind its elements' energies and its competing phases."]}}